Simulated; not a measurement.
{"formula": "PtCuGa", "space_group": "P3m1", "property": "optical response and colour of a metal", "method": {"name": "r²SCAN", "program": "dft", "known_error": "In our tests on 21 metals, its reflectance near 633 nm missed the measured one by 4 percentage points in the median, but by 19 to 28 in copper, TiN and AuAl₂, and in an earlier test by 38 in VN."}, "notes": ["The spectrum is that of independent particles, without local fields or spin–orbit coupling. The free electrons' damping isn't calculated, but taken as 0.1 eV. The transitions between bands are smeared by 0.1 eV, and their lifetimes, which would smooth peaks and dips, are left out.", "A reflectance is a flat surface's at normal incidence, and the colour is that of its mirror reflection in daylight. They and ε are means over polarisations. The film is free-standing and has that mean ε, and the sunlight is AM1.5G. The sphere is far smaller than the wavelength, and a value for a range is a mean over photon energy.", "r²SCAN puts the filled d bands of Cu too high, so any transitions from them begin too low, in a true metal by some tenths of an eV.", "The lowest plasmon is taken as the first energy at which ε₁ rises through zero with an ε₂ under 2, or under 5 if that zero is sharp. The strongest peak of energy loss can lie far higher. Over 8 eV ε₁ often grazes zero, so the plasmon can be many eV wide, and another zero could have counted. Its energy hasn't been tested against measurement."], "values": {"unscreened_plasma_energy_of_free_electrons_eV": 7.12, "least_unscreened_plasma_energy_over_polarisations_eV": 5.24, "polarisation_of_plasmon_and_onset": "across c", "lowest_plasmon_eV": 14.63, "interband_onset_eV": null, "reflectance_percent": {"450 nm": 51, "550 nm": 52, "633 nm": 62, "650 nm": 63}, "permittivity_at_633_nm": {"ε1": -2.4, "ε2": 11}, "interband_ε2": {"0.5 eV": 5.1, "0.75 eV": 26, "1 eV": 30, "1.25 eV": 14, "1.5 eV": 10, "2 eV": 11, "3 eV": 9.0, "5 eV": 8.4}, "plasmonic_quality_−ε1/ε2_at_633_nm": 0.22, "colour_CIELAB": {"L*": 79, "a*": 4, "b*": 4, "C*": 6}, "sunlight_absorbed_by_an_opaque_piece_percent": 36, "daylight_through_a_10_nm_film_percent": 34, "width_of_hyperbolic_range_eV": 0.61, "absorption_of_a_small_sphere_in_water_um2_per_um3": {"400 to 700 nm": 21, "700 to 1350 nm": 4.9}, "mean_interband_ε2_from_800_to_2500_nm": 19}, "structure": {"cell": {"a": 4.156, "c": 2.78}, "sites": [["Pt", "1a", 0, 0, 0], ["Cu", "1b", "1/3", "2/3", 0.4575], ["Ga", "1c", "2/3", "1/3", 0.6966]], "relaxed_in": "r²SCAN", "starting_structure": "a calculated one from the Alexandria database"}, "ground_state": {"method": "r²SCAN", "program": "dft", "energy_above_hull_meV_per_atom": 102, "magnetic_order": "none"}, "notes_on_the_results": {"notes": ["The free electrons' plasma energy is 7.12 eV (7.9 across c and 5.2 along c). The plasmon is given for light polarised across c, where the crystal conducts best. That polarisation's ε₁ first rises through zero at 4.57 eV, but with an ε₂ of 7.2 that is too damped to count as a plasmon. The lowest zero that is sharp, or has little loss, is the plasmon at 14.63 eV.", "Up to 8 eV, the mean ε₂ of the transitions between bands has local peaks of 38 at 0.9 eV and 14 at 2.5 eV. For light polarised across c, the ε₂ of the transitions between bands is already over 1 at 0.3 eV, the lowest energy that is looked at, so no onset is given. A clear window, in which it stays under 1 just above the plasmon, is looked for only where the plasmon lies under 5 eV.", "At 633 nm, by axis, ε is −11 + 9.3i across c and 15 + 15i along c. Depending on the polarisation, it reflects 71% across c and 44% along c, a contrast of 27 points.", "The absorption of a small sphere of it in water has no strong, clear peak between 0.5 and 5 eV, but rises to 52 μm² per μm³ by 5 eV. The sphere's plasmon needs ε₁ near −3.5 and a small ε₂.", "From 1.34 eV to 1.95 eV the crystal is hyperbolic: ε₁ is negative for one polarisation and positive for another, and in both larger in size than ε₂. The loss matters least at 1.64 eV, where ε is −21 + 12i across c and 12 + 7.3i along c. Its lower end is set by the positive ε₁, and just beyond it ε is 4.8 + 5.0i along c. Its upper end is set by the positive ε₁, and just beyond it ε is 15 + 15i along c."]}, "run_times": {"this_property": ["r²SCAN single point with independent-particle optics (3 atoms, 1,728 k-points, 45 bands, k·p interpolation between the k-points): 53 s on 4 vCPUs (Intel Xeon)."]}}